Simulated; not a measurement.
{"material": "amorphous Zr₆₀B₂₆Ta₁₄", "nominal_atomic_percent": {"B": 26.0, "Ta": 14.0, "Zr": 60.0}, "how_its_cells_were_made": "The learned potential PET-MAD-S 1.6 cooled 6 melts of about 100 atoms (starting temperature 4300 to 4500 K) at 120 K/ps, with its pressure corrected to DFT's, to 45% of their starting temperature, and then to 300 K in a few ps. VASP, in r²SCAN at one k-point, without spin, then relaxed each glass's atoms and volume at 0 K. So fast a quench leaves more disorder than a real glass has, and the composition may really crystallise or unmix.", "cell": "Number 3 of 6. One cell's values scatter about the glass's.", "atoms_in_the_cell": {"B": 26, "Ta": 14, "Zr": 60}, "structure": {"method": "A learned potential's quench, relaxed in r²SCAN by VASP.", "cubic_cell_side_angstrom": 12.18, "positions_angstrom": {"B": [[1.06, 1.82, 3.28], [10.99, 0.31, 0.53], [11.67, 2.99, 10.99], [7.48, 10.83, 0.03], [9.23, 1.99, 4.98], [5.4, 11.14, 8.04], [11.91, 9.26, 2.29], [10.3, 8.3, 10.98], [7.15, 1.53, 10.14], [6.27, 9.81, 8.74], [6.64, 4.97, 0.16], [1.56, 6.04, 10.21], [9.23, 6.83, 7.02], [10.94, 11.37, 6.6], [5.75, 6.28, 3.64], [4.35, 3.03, 10.1], [5.65, 5.05, 4.89], [5.6, 1.91, 10.85], [8.59, 3.36, 4.16], [5.84, 8.9, 10.11], [0.92, 5.41, 5.03], [7.62, 2.15, 8.57], [2.29, 7.19, 9.04], [3.3, 1.04, 6.74], [2.42, 10.18, 3.33], [10.61, 1.86, 12.03]], "Ta": [[4.95, 11.21, 3.48], [11.12, 10.11, 0.18], [5.25, 7.34, 5.68], [9.99, 8.82, 3.24], [10.41, 7.54, 8.78], [8.77, 8.86, 0.72], [11.5, 5.41, 10.44], [0.72, 0.33, 7.2], [6.23, 6.96, 11.2], [5.32, 0.04, 6.0], [3.35, 11.29, 1.38], [5.28, 1.46, 8.45], [6.4, 9.78, 6.42], [1.71, 9.01, 1.19]], "Zr": [[3.57, 8.55, 11.21], [4.64, 3.55, 0.24], [0.75, 1.86, 0.83], [1.69, 6.04, 0.53], [7.15, 1.29, 3.66], [10.92, 10.51, 8.97], [8.92, 11.44, 1.99], [9.03, 0.01, 11.13], [9.31, 9.14, 6.52], [0.59, 8.18, 10.57], [7.03, 7.19, 8.22], [11.16, 6.94, 5.54], [1.07, 7.5, 3.49], [11.93, 3.1, 8.38], [3.44, 5.16, 3.92], [4.58, 6.31, 1.19], [8.9, 11.57, 5.11], [5.65, 11.4, 10.47], [3.48, 1.96, 2.59], [3.29, 9.77, 5.67], [0.74, 5.61, 7.98], [2.36, 0.15, 4.65], [7.82, 2.78, 0.26], [7.11, 9.09, 3.69], [6.02, 0.48, 0.93], [10.71, 4.24, 0.56], [2.73, 2.76, 8.29], [0.53, 4.22, 2.94], [9.85, 5.32, 3.05], [11.58, 1.01, 4.9], [7.7, 11.88, 8.2], [7.48, 6.67, 1.84], [0.98, 8.94, 7.73], [12.08, 0.83, 10.15], [7.32, 2.9, 6.31], [0.35, 11.58, 2.39], [10.18, 2.13, 2.53], [1.48, 10.99, 11.29], [7.92, 6.05, 5.16], [4.21, 8.57, 8.3], [8.81, 6.05, 11.13], [2.47, 6.88, 6.31], [3.3, 1.07, 11.15], [9.96, 1.34, 7.4], [1.64, 3.08, 5.57], [0.02, 10.07, 5.02], [6.57, 4.04, 9.83], [9.42, 2.81, 10.09], [11.22, 7.24, 1.0], [5.86, 9.38, 0.79], [4.05, 8.31, 3.09], [10.55, 3.96, 5.51], [4.88, 4.96, 7.16], [6.53, 4.06, 2.89], [9.22, 4.77, 8.12], [3.84, 5.64, 10.0], [8.22, 9.34, 10.15], [1.79, 3.68, 10.96], [4.63, 2.63, 5.29], [2.96, 11.52, 8.45]]}}, "density": {"method": "The volume that VASP's r²SCAN gave after the learned potential's quench.", "known_error": "Against 31 measured amorphous metals it was 3% high on average, and its root-mean-square error in a change was 9%.", "g_per_cm3": 7.62}, "resistivity": {"method": "Calculated by the Kubo–Greenwood formula, in r²SCAN without spin, by our plane-wave PAW DFT code, at 500 eV on a shifted 3×3×3 mesh. The formula's delta function is broadened to a half-width of 0.1 eV at 1/e of its height. The conductivity is averaged over the axes. The structure is VASP's relaxed one, with no thermal motion, so the temperature enters only by the Fermi function. Spin–orbit coupling, localisation beyond the cell, and a real sample's impurities, voids and surfaces are left out.", "known_error": "It narrowly missed our bar on 93 measured amorphous metals with under 40% of Mn, Fe and Co. It was about 10% low on average, and the root-mean-square error of the logarithm was 26% (32% among films), against 53% for one constant. By a split made afterwards, the 71 that are based on transition metals give 21% against 28%, with 83% of clearly different pairs in the right order, where our bar is 85%. All ten that measure over 300 µΩ cm came out at 0.4 to 0.7 of that. Only one of the 93 held nitrogen, and none was a boride or phosphide of an early transition metal.", "cautions": ["Some of these results are doubtful; see the notes after them."], "at_300_k_microohm_cm": 186.0, "at_other_broadenings_microohm_cm": {"0.05 eV": 187.0, "0.2 eV": 176.0, "0.4 eV": 167.0}, "notes_on_the_results": {"cautions": ["In this cell, the program found no broadening at which the conductivity is level at 300 K.", "Among the checked alloys that were calculated at 100 to 200 µΩ cm, one constant did as well as this method (22%), so a small difference from another such alloy may not be real."]}}, "density_of_states": {"method": "Our sums over the same levels, in r²SCAN without spin, by our plane-wave PAW DFT code, each broadened by exp(−x²/s²) with s = 0.15 eV, and counting both spins.", "known_error": "It wasn't checked against measurements. A measured Sommerfeld coefficient is larger than the bare one, by the electrons' coupling to vibrations and spins.", "at_the_fermi_level_per_ev_and_atom": 0.77}, "run_times": ["r²SCAN ground state and Kubo–Greenwood sums in our DFT code (100 atoms): 230 s on 16 vCPUs (AMD EPYC)."]}